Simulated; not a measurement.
{"formula": "SrMgAg2", "space_group": "P6_3/mmc", "property": "orbital make-up of the electronic states", "method": {"name": "r²SCAN, with Löwdin's projections of the states", "program": "our DFT code", "known_error": "In our tests on 61 crystals, our DFT code and VASP agreed within 0.05 eV on a centre and 1 point on a share nine times in ten, but another choice of orbitals often changes a share by 10 to 60% of itself, and typically moves a centre by 0.1 eV, or by 0.3 for an early metal's d and 0.7 for a metal's p."}, "notes": ["Our DFT code projects the states on free atoms' orbitals, made orthogonal by Löwdin's method, and our own script averages over energy, so counts and shares are approximate.", "A shell's centre is the mean energy of the middle 80% of its filled states, over all its element's atoms, and its marks are the means around their 10% and 90% points. Its count includes its share of the bonds, so a formally empty shell has one too.", "Energies are from the Fermi level, and states are counted down to −12 eV. A shell may have gaps between its marks, so its centre is a mean and needn't be a level. Weight in a distant band can pull a mark far out, and the centre too.", "Densities of states are of both spins, and are converged to about 5%, except beside narrow peaks and in dips. Those at the Fermi level are averaged over about 0.1 eV, so beside a steep edge they take in its tail.", "The empty d shell of Sr is projected on for the shares, and not for the counts.", "The d shell of Sr is wide enough to take in part of the neighbours' states, so its weight at the Fermi level can be too high."], "caution": "Some of these results are doubtful; see the notes after them.", "values": {"filled_shells": {"Ag 4d": {"electrons_per_atom": 9.9, "centre_eV": -5.16, "lower_mark_eV": -5.8, "upper_mark_eV": -4.5}}, "states_at_the_fermi_level_per_eV_per_atom": 0.45, "mean_states_per_eV_per_atom_in_ranges_from_the_fermi_level": {"−1.5 to 0 eV": 0.36, "−0.3 to 0 eV": 0.41, "0 to 0.3 eV": 0.52, "0 to 1.5 eV": 0.55}, "shares_at_the_fermi_level_percent": {"Sr 4d": 34, "Ag 4d": 3, "the rest": 63}, "states_at_the_fermi_level_per_eV_per_atom_of_its_element": {"Sr 4d": 0.62, "Ag 4d": 0.027}}, "structure": {"cell": {"a": 4.755, "c": 10.668}, "sites": [["Sr", "2c", "1/3", "2/3", 0.25], ["Mg", "2a", 0, 0, 0], ["Ag", "4f", "1/3", "2/3", 0.5524]], "relaxed_in": "r²SCAN", "starting_structure": "a calculated one from the Alexandria database"}, "ground_state": {"method": "r²SCAN", "program": "our DFT code", "energy_above_hull_meV_per_atom": 17, "magnetic_order": "none"}, "notes_on_the_results": {"notes": ["Within 1.5 eV of the Fermi level the density of states, per eV and atom and averaged over about 0.1 eV, is highest (0.65) at +1.20 eV. Within 1.5 eV of the Fermi level it is lowest (0.29) at the lower end of that range.", "The rest of the states lies in shells that aren't named, such as most elements' outer s, or in no orbital, as between the atoms. At the Fermi level it is so large that the named shells are a poor description. Most metals' empty p shells aren't projected on, so their neighbours' counts and shares take in part of that weight."]}, "run_times": {"this_property": ["Our DFT code, r²SCAN single point with density of states, 2 runs (8 atoms, 324 k-points, 1,536-point k-mesh for the density of states): 36 to 42 s each on 4 vCPUs (AMD EPYC).", "Of these, the runs added for the analysis of the shells (methods run: r²SCAN) used 2.4 vCPU-minutes.", "Of these, the runs added for the analysis of the Fermi level (methods run: r²SCAN) used 2.8 vCPU-minutes.", "A calculation may also rest on runs that weren't added for it."]}}